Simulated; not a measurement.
{"formula": "La2TeF4", "space_group": "R-3m", "property": "dielectric response", "method": {"name": "r²SCAN perturbation theory, at 0 K", "program": "dft", "known_error": "In our tests against measurements, in r²SCAN, electronic permittivities of main-group and closed-shell compounds were typically 4% too high (65 crystals), and static ones under 20 were 4% off (85, mostly measured at room temperature)."}, "notes": ["The indices and the reflectance, at normal incidence, hold well below the gap and above the vibrations, and the polarisability is by Clausius and Mossotti's relation. A single permittivity is a mean over directions, and the single index and the reflectance follow from the mean electronic permittivity. The principal indices are listed lowest first, and the birefringence is their spread.", "Tensors have x along a and y in the plane of a and b, and a Born tensor is that of the atom at its site's listed position, with a row for each direction of the field. An element's sites are numbered in the structure's order.", "The listed frequencies are harmonic, at Γ and transverse, with each degenerate set given once. Stability away from Γ wasn't calculated.", "The values leave out spin–orbit coupling.", "The remaining notes are on the crystal's structure and ground state.", "The gap of a halide in r²SCAN is typically 25 to 35% too narrow, by our tests.", "With spin–orbit coupling a gap in r²SCAN is usually too narrow, so it needn't be nearer the real one than the gap without."], "structure": {"cell": {"a": 4.229, "c": 24.536}, "sites": [["La", "6c", 0, 0, 0.2384], ["Te", "3a", 0, 0, 0], ["F", "6c", 0, 0, 0.1396], ["F", "6c", 0, 0, 0.4356]], "relaxed_in": "r²SCAN", "starting_structure": "a calculated one from the Alexandria database"}, "values": {"static_permittivity": 16.0, "electronic_permittivity": 4.65, "ionic_permittivity": 11.4, "refractive_index": 2.16, "principal_refractive_indices": [2.066, 2.201, 2.201], "birefringence": 0.135, "reflectance_below_the_gap": 0.134, "electronic_polarisability_Å3_per_formula_unit": 16.6, "static_permittivity_tensor": [[15.9, 0, 0], [0, 15.9, 0], [0, 0, 16.3]], "electronic_permittivity_tensor": [[4.84, 0, 0], [0, 4.84, 0], [0, 0, 4.27]], "born_charges_e": [{"site": "La", "mean": 4.3, "tensor": [[4.19, 0, 0], [0, 4.19, 0], [0, 0, 4.53]]}, {"site": "Te", "mean": -2.04, "tensor": [[-2.13, 0, 0], [0, -2.13, 0], [0, 0, -1.86]]}, {"site": "F1", "mean": -1.65, "tensor": [[-1.16, 0, 0], [0, -1.16, 0], [0, 0, -2.62]]}, {"site": "F2", "mean": -1.64, "tensor": [[-1.96, 0, 0], [0, -1.96, 0], [0, 0, -0.98]]}], "infrared_active_frequencies_cm-1": [90, 128, 168, 178, 299, 333], "permittivity_that_each_adds": [1.55, 2.67, 5.34, 0.27, 1.07, 0.48], "other_optical_frequencies_cm-1": [75, 146, 225, 244, 294, 340], "highest_polar_longitudinal_frequency_cm-1": 421}, "ground_state": {"method": "r²SCAN", "program": "dft", "energy_above_hull_meV_per_atom": 0, "magnetic_order": "none"}, "notes_on_the_results": {"notes": ["Of the 11.4 that the ions add to the mean permittivity, 5.34 comes from the vibration at 168 cm⁻¹ (kinetic energy 80% F and 20% La), 2.67 from that at 128 cm⁻¹ (55% Te and 38% La) and 1.55 from that at 90 cm⁻¹ (73% Te and 20% La). The polar vibrations' mean frequency, weighted by what each adds and taken over inverse squares, is 141 cm⁻¹.", "The lowest optical vibration's kinetic energy is 93% La, and the highest one's 98% F.", "The structure's symmetry forbids piezoelectricity."]}, "run_times": {"this_property": ["r²SCAN DFPT Γ-point phonons, permittivity and Born charges with their ground state (7 atoms, 196 k-points, further k-points of its own for the field's response): 25 s on 16 vCPUs (AMD EPYC)."]}}